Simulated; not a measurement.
{"formula": "HfVFe4", "space_group": "F-43m", "property": "optical response and colour of a metal", "method": {"name": "r²SCAN", "program": "dft", "known_error": "In our tests on 21 metals, its reflectance near 633 nm missed the measured one by 4 percentage points in the median, but by 19 to 28 in copper, TiN and AuAl₂, and in an earlier test by 38 in VN."}, "notes": ["The spectrum is that of independent particles, without local fields or spin–orbit coupling. The free electrons' damping isn't calculated, but taken as 0.1 eV. The transitions between bands are smeared by 0.1 eV, and their lifetimes, which would smooth peaks and dips, are left out.", "A reflectance is a flat surface's at normal incidence, and the colour is that of its mirror reflection in daylight. They and ε are means over polarisations. The film is free-standing and has that mean ε, and the sunlight is AM1.5G. The sphere is far smaller than the wavelength, and a value for a range is a mean over photon energy.", "These are the figures of the magnetic order that is given, and can change much with that order. The plasma energy and colour can be far off if the moments are false.", "The lowest plasmon is taken as the first energy at which ε₁ rises through zero with an ε₂ under 2, or under 5 if that zero is sharp. The strongest peak of energy loss can lie far higher. Over 8 eV ε₁ often grazes zero, so the plasmon can be many eV wide, and another zero could have counted. Its energy hasn't been tested against measurement.", "The remaining notes are on the crystal's structure and ground state.", "r²SCAN puts the magnetic metals Cr, Fe and Co too low in energy beside many of their compounds, so one that has been made can seem unstable, most of all where that element is among its competing phases.", "r²SCAN can give a metal moments that are too large, or that the real one lacks, and can choose the wrong order."], "values": {"unscreened_plasma_energy_of_free_electrons_eV": 3.71, "lowest_plasmon_eV": 9.51, "interband_onset_eV": null, "reflectance_percent": {"450 nm": 54, "550 nm": 66, "633 nm": 62, "650 nm": 63}, "permittivity_at_633_nm": {"ε1": -3.6, "ε2": 31}, "interband_ε2": {"0.5 eV": 53, "0.75 eV": 51, "1 eV": 32, "1.25 eV": 36, "1.5 eV": 44, "2 eV": 30, "3 eV": 14, "5 eV": 8.5}, "plasmonic_quality_−ε1/ε2_at_633_nm": 0.12, "colour_CIELAB": {"L*": 83, "a*": -3, "b*": 7, "C*": 8}, "sunlight_absorbed_by_an_opaque_piece_percent": 39, "daylight_through_a_10_nm_film_percent": 16, "absorption_of_a_small_sphere_in_water_um2_per_um3": {"400 to 700 nm": 13, "700 to 1350 nm": 3.5}, "mean_interband_ε2_from_800_to_2500_nm": 42}, "structure": {"cell": {"a": 6.891}, "sites": [["Hf", "4a", 0, 0, 0], ["V", "4c", 0.25, 0.25, 0.25], ["Fe", "16e", 0.6245, 0.6245, 0.6245]], "relaxed_in": "r²SCAN", "starting_structure": "a calculated one from the Alexandria database"}, "ground_state": {"method": "r²SCAN", "program": "dft", "energy_above_hull_meV_per_atom": 83, "magnetic_order": "ferrimagnetic"}, "notes_on_the_results": {"notes": ["The mean ε₁ first rises through zero at 0.63 eV, but with an ε₂ of 59 that is too damped to count as a plasmon. The lowest zero that is sharp, or has little loss, is the plasmon at 9.51 eV.", "Up to 8 eV, the mean ε₂ of the transitions between bands has a local peak of 44 at 1.5 eV. It is already over 1 at 0.3 eV, the lowest energy that is looked at, so no onset is given. A clear window, in which it stays under 1 just above the plasmon, is looked for only where the plasmon lies under 5 eV.", "The absorption of a small sphere of it in water has no strong, clear peak between 0.5 and 5 eV, but rises to 63 μm² per μm³ by 5 eV. The sphere's plasmon needs ε₁ near −3.5 and a small ε₂."]}, "run_times": {"this_property": ["r²SCAN single point with independent-particle optics (6 atoms, 10×10×10 k-mesh, 114 bands, k·p interpolation between the k-points, spin-polarised): 73 s on 4 vCPUs (AMD EPYC)."]}}